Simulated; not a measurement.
{"formula": "Cs2NaAsCl6", "space_group": "Fm-3m", "property": "Bader charges", "method": {"name": "r²SCAN+rVV10, with Bader's analysis of the density", "program": "our DFT code", "known_error": "In our tests on over 100 crystals, our DFT code's and VASP's mean charges of an element differed by 0.01 e in the median, and by about 0.3 e at most, in perchlorates, where our DFT code's match a calculation with all the electrons."}, "notes": ["A Bader charge is not an oxidation state: in a salt it's usually smaller, and in an alloy it also counts how the atoms share the space.", "Our own script averages the atoms' charges, and gives any maximum of the density on a bond between two like atoms of a non-metal or metalloid to those atoms.", "The remaining notes are on the crystal's structure and ground state.", "The gap of a halide in r²SCAN+rVV10 is typically 25 to 35% too narrow, by our tests."], "values": {"mean_charges_e": {"Cs": 0.88, "Na": 0.88, "As": 1.39, "Cl": -0.67}, "mean_basin_volumes_Å3": {"Cs": 36.8, "Na": 8.7, "As": 13.6, "Cl": 31.2}}, "structure": {"cell": {"a": 10.423}, "sites": [["Cs", "8c", 0.25, 0.25, 0.25], ["Na", "4a", 0, 0, 0], ["As", "4b", 0.5, 0.5, 0.5], ["Cl", "24e", 0.2608, 0, 0]], "relaxed_in": "r²SCAN+rVV10", "starting_structure": "a calculated one from the Open Quantum Materials Database"}, "ground_state": {"method": "r²SCAN+rVV10", "program": "our DFT code", "energy_above_hull_meV_per_atom": 11, "magnetic_order": "none"}, "run_times": {"this_property": ["Our DFT code, r²SCAN+rVV10 single point with Bader charges (10 atoms, 5×5×5 k-mesh): 12 s on 4 vCPUs (Intel Xeon)."]}}